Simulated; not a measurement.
{"formula": "AgAu6Sn", "space_group": "P-6m2", "property": "Bader charges", "method": {"name": "r²SCAN, with Bader's analysis of the density", "program": "our DFT code", "known_error": "In our tests on over 100 crystals, our DFT code's and VASP's mean charges of an element differed by 0.01 e in the median, and by about 0.3 e at most, in perchlorates, where our DFT code's match a calculation with all the electrons."}, "notes": ["A Bader charge is not an oxidation state: in a salt it's usually smaller, and in an alloy it also counts how the atoms share the space.", "Our own script averages the atoms' charges, and gives any maximum of the density on a bond between two like atoms of a non-metal or metalloid to those atoms.", "Electrons between the atoms, as in an electride, count as an atom's unless the density has a maximum there.", "The values leave out spin–orbit coupling."], "values": {"mean_charges_e": {"Ag": 0.3, "Au": -0.2, "Sn": 0.89}, "mean_basin_volumes_Å3": {"Ag": 15.6, "Au": 18.8, "Sn": 16.4}}, "structure": {"cell": {"a": 5.838, "c": 4.916}, "sites": [["Ag", "1a", 0, 0, 0], ["Au", "3j", 0.5015, 0.4985, 0], ["Au", "3k", 0.8342, 0.1658, 0.5], ["Sn", "1d", "1/3", "2/3", 0.5]], "relaxed_in": "r²SCAN", "starting_structure": "a calculated one from the Alexandria database"}, "ground_state": {"method": "r²SCAN", "program": "our DFT code", "energy_above_hull_meV_per_atom": 31, "magnetic_order": "none"}, "run_times": {"this_property": ["Our DFT code, r²SCAN single point with Bader charges (8 atoms, 810 k-points): 32 s on 4 vCPUs (AMD EPYC)."]}}